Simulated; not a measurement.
{"formula": "CuGa2Se4", "space_group": "P-42m", "property": "Bader charges", "method": {"name": "r²SCAN, with Bader's analysis of the density", "program": "our DFT code", "known_error": "In our tests on over 100 crystals, our DFT code's and VASP's mean charges of an element differed by 0.01 e in the median, and by about 0.3 e at most, in perchlorates, where our DFT code's match a calculation with all the electrons."}, "notes": ["A Bader charge is not an oxidation state: in a salt it's usually smaller, and in an alloy it also counts how the atoms share the space.", "Our own script averages the atoms' charges, and gives any maximum of the density on a bond between two like atoms of a non-metal or metalloid to those atoms.", "Electrons between the atoms, as in an electride, count as an atom's unless the density has a maximum there."], "values": {"mean_charges_e": {"Cu": 0.49, "Ga": 1.06, "Se": -0.65}, "mean_basin_volumes_Å3": {"Cu": 15.0, "Ga": 14.4, "Se": 30.0}}, "structure": {"cell": {"a": 5.313, "c": 5.805}, "sites": [["Cu", "1a", 0, 0, 0], ["Ga", "2f", 0.5, 0, 0.5], ["Se", "4n", 0.2614, 0.2614, 0.2388]], "relaxed_in": "r²SCAN", "starting_structure": "a calculated one, made by putting other elements into a structure from the Materials Project or the Crystallography Open Database and relaxing it with the learned potential PET-OMat"}, "ground_state": {"method": "r²SCAN", "program": "our DFT code", "energy_above_hull_meV_per_atom": 38, "magnetic_order": "none"}, "run_times": {"this_property": ["Our DFT code, r²SCAN single point with Bader charges (7 atoms, 588 k-points): 26 s on 4 vCPUs (AMD EPYC)."]}}